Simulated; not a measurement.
{"molecule": "PtMe2(PMe3)", "what": "How dimethyl(trimethylphosphine)platinum ionises, takes up an electron and breaks into ions, in the gas", "formula": "C5H15PPt", "ligands": {"Me": "methyl", "PMe3": "trimethylphosphine"}, "about": "Each species is calculated as one molecule in vacuum, in its lowest form found. Molecules are chosen to fill series, and some have never been made.", "series": ["The ions of MMe2(PMe3), in the gas", "Ions by the loss of Me from MMe2(PMe3), in the gas", "Ions by the loss of PMe3 from MMe2(PMe3), in the gas"], "method": {"program": "PySCF 2.15.1, with density fitting. Our own code converges most of its orbitals, by direct minimisation, moves the atoms, and does some of its sums in a faster order.", "structures": "Relaxed in ωB97X-D3(BJ) and def2-TZVP (def2-SVP on C and H past 12 atoms), with core potentials beyond Kr, and with diffuse s and p functions for an anion. Differences of its forces gave the harmonic vibrations. Hirshfeld's charges and spins rest on spherical, spin-restricted Hartree–Fock atoms in their ground configurations, with fractional fillings.", "search": "A neutral's shapes, conformers and spins were searched with the learned potential OrbMol-v2, and then with DFT. Each ion was relaxed in its likely spins, first in def2-SVP, from the neutral's structure, from forms that the potential proposed and, with up to 8 atoms, from stretched and bent ones. It's the lowest form that any start reached, even if its bonds changed. Other isomers weren't searched for, and may lie lower.", "energies": "Differences of single points on those structures, with all electrons and scalar relativity (X2C), in x2c-TZVPPall with diffuse s, p and d functions (on H, x2c-TZVPall with a diffuse s). Each electronic state is the lowest found in ωB97X-D3(BJ), and the other methods start from it. Open shells are unrestricted, and so is a singlet where that was found to lower it. The main method is ωB97M-V, whose VV10 term is added after convergence, and B2GP-PLYP is a double hybrid. Each species has the spin that is lowest in ωB97M-V, unless all three other functionals put another lower. PBE0, and r²SCAN more so, tend to spread a hole or an extra electron too widely, which makes such ions too stable. An anion counts only if it holds its electron, in ωB97M-V and at its own structure, since the energy of one that doesn't depends on the basis.", "shared_terms": "Every method's value includes the same spin–orbit shift, from two-component X2C with Boettger's screening, in a split-valence basis, with 30% exact and 70% non-collinear Slater exchange, whose spin part is scaled where a transition metal's spin would otherwise change. In tests that scaling itself lowered a state by up to 0.14 eV (2% of an ionisation energy), and which states had it isn't recorded. The shift can also miss much of a degenerate level's lowering, which matters most in small radicals of heavy metals. Adiabatic values and thresholds are for 0 K, with the same unscaled zero-point energies. Vertical ones have none. An affinity is positive where the anion lies below the neutral.", "neutrals_whose_search_was_refined_in_PBE0-D3(BJ)_in_dft": ["PtMe2(PMe3)", "CH3", "PtMe2", "PMe3"]}, "checks_against_measurements": ["On 24 measured vertical ionisation energies of transition metals' compounds (d⁰ and d¹⁰ halides and oxides, metallocenes and two carbonyls), ωB97M-V is off by a mean of 0.22 eV (2.3%), which passes the limit of 5% that was set beforehand, as do its trends. It had no case like this one, so this counts as unchecked.", "On 23 measured adiabatic ionisation energies of transition metals' compounds (small oxides, carbonyls, Cp compounds and three monofluorides), ωB97M-V is off by a mean of 0.22 eV (2.9%), which passes the limit of 5% that was set beforehand, as do its trends. It had no case like this one, so this counts as unchecked.", "On 36 measured adiabatic electron affinities of transition metals' compounds (mostly oxides and carbonyls, with only two halides), ωB97M-V is off by a mean of 0.20 eV (9.8%), which passes the limit of 12% that was set beforehand, as do its trends. It had no case like this one, so this counts as unchecked.", "On 14 measured vertical detachment energies (two thirds of them of metal halides' closed-shell anions), ωB97M-V is off by a mean of 0.13 eV (2.7%), but that is too few to judge. It gave no value for 1 more. Its mean signed error is -2.0%, and its largest is 0.22 eV. Its differences between related molecules are 17% off, and 5 of the 5 that are clearly not zero have the right sign. The other methods' mean errors are PBE0-D3(BJ) 11.1% on 14, r²SCAN-D4 15.0% on 14, B2GP-PLYP-D3(BJ) 5.4% on 14, CCSD(T) 1.2% on 14.", "On 16 measured thresholds of dissociative ionisation (of halomethanes, three hydrides and three carbonyls), ωB97M-V is off by a mean of 0.25 eV (2.1%), which passes the limit of 3% that was set beforehand, as do its trends. It had no case like this one, so this counts as unchecked.", "Vertical affinities and the other thresholds have no check of their own."], "check_of_the_search": "120 of these molecules, of up to 25 atoms, were drawn at random and calculated again from other starts, with twice the search. Of 63 main-group ones, 59 kept their ionisation energies and adiabatic affinity within 0.05 eV (about 0.5% of an ionisation energy), and in 1 a value changed by over 0.2 eV or only one search found the ion. Of 57 with a transition metal, 54 kept their ionisation energies and adiabatic affinity within 0.05 eV (about 0.5% of an ionisation energy), and in none a value changed by over 0.2 eV or only one search found the ion.", "check_in_a_second_code": "Psi4 1.11 repeated ωB97M-V's single points for 56 small molecules drawn at random, from its own first guess and with no search for the electronic state. Of 99 adiabatic ionisation energies and affinities, 88 agree within 0.02 eV (about 0.2% of an ionisation energy, or 1% of an affinity), and 9 differ by over 0.1 eV. In 8 of those Psi4's total energies are the higher, as they would be if it stopped in a higher state. The median difference is 0.3 meV. ", "ionisation": {"vertical_ionisation_energy": {"eV": {"ωB97M-V": 7.66, "PBE0-D3(BJ)": 7.6, "r²SCAN-D4": 7.55, "B2GP-PLYP-D3(BJ)": 7.93}, "agreement": "They agree on its sign, and span 0.38 eV (5% of ωB97M-V's).", "of_which_eV": {"spin–orbit": -0.13}}, "adiabatic_ionisation_energy": {"eV": {"ωB97M-V": 7.12, "PBE0-D3(BJ)": 6.96, "r²SCAN-D4": 6.88, "B2GP-PLYP-D3(BJ)": 7.09}, "agreement": "They agree on its sign, and span 0.24 eV (3% of ωB97M-V's).", "of_which_eV": {"zero-point": 0.01, "spin–orbit": -0.04}}, "the_ion's_relaxation_from_the_neutral's_structure_in_ωB97M-V_eV": -0.63, "the_orbital_that_is_emptied_in_ωB97M-V": {"percent_on": {"Pt 5d": 44, "C 2p": 32, "Pt 6s": 14}, "rms_radius_Å": 1.6, "without_that_electron_it_is_a": "doublet"}}, "attachment": {"vertical_electron_affinity": {"eV": {"ωB97M-V": 0.06, "PBE0-D3(BJ)": 0.18, "r²SCAN-D4": 0.23, "B2GP-PLYP-D3(BJ)": 0.06}, "agreement": "They agree on its sign, and span 0.17 eV (283% of ωB97M-V's).", "of_which_eV": {"spin–orbit": 0.0}}, "adiabatic_electron_affinity": {"eV": {"ωB97M-V": 0.37, "PBE0-D3(BJ)": 0.35, "r²SCAN-D4": 0.45, "B2GP-PLYP-D3(BJ)": 0.38}, "agreement": "They agree on its sign, and span 0.10 eV (27% of ωB97M-V's).", "of_which_eV": {"zero-point": 0.09, "spin–orbit": 0.0}}, "anion's_vertical_detachment_energy": {"eV": {"ωB97M-V": 0.64, "PBE0-D3(BJ)": 0.63, "r²SCAN-D4": 0.69, "B2GP-PLYP-D3(BJ)": 0.64}, "agreement": "They agree on its sign, and span 0.06 eV (9% of ωB97M-V's).", "of_which_eV": {"spin–orbit": -0.01}}, "the_ion's_relaxation_from_the_neutral's_structure_in_ωB97M-V_eV": -0.22, "the_extra_electron's_orbital_in_the_relaxed_anion_in_ωB97M-V": {"percent_on": {"C 2p": 30, "Pt 5d": 25, "Pt 6s": 16, "C 2s": 7, "P 3p": 6, "beyond the free atoms' filled and partly filled shells": 14}, "rms_radius_Å": 2.4, "without_that_electron_it_is_a": "singlet"}}, "breaking": {"a_threshold_is": "The least energy that an electron has to bring, for two parts at rest in their lowest forms. An ion can appear later than that, since no barrier or rate of breaking is calculated, and attachment happens only at the molecule's resonances, which aren't calculated either. A negative threshold means that the step gives out energy. To break a bond into neutrals or an ion pair, an electron usually has to excite the molecule first, which can take several eV more than the energy given. Only the breaks that are listed were calculated, and another, such as one within a ligand or the loss of H2 or HX, may need less.", "breaks": [{"parts": [{"species": "PtMe(PMe3)", "name": "methyl(trimethylphosphine)platinum", "spins": {"PtMe(PMe3)": "doublet", "PtMe(PMe3)⁺": "singlet", "PtMe(PMe3)⁻": "singlet"}, "in_ωB97M-V_eV": {"adiabatic ionisation energy": 6.09, "adiabatic electron affinity": 1.51}}, {"species": "CH3", "name": "methyl radical", "spins": {"CH3": "doublet", "CH3⁺": "singlet", "CH3⁻": "singlet"}, "in_ωB97M-V_eV": {"adiabatic ionisation energy": 9.74, "adiabatic electron affinity": 0.05}}], "thresholds": [{"bond dissociation energy at 0 K": "PtMe2(PMe3) → PtMe(PMe3) + CH3", "eV": {"ωB97M-V": 2.32, "PBE0-D3(BJ)": 2.41, "r²SCAN-D4": 2.48, "B2GP-PLYP-D3(BJ)": 2.57}, "agreement": "They agree on its sign, and span 0.25 eV (11% of ωB97M-V's).", "of_which_eV": {"zero-point": -0.21, "spin–orbit": -0.27}}, {"dissociative ionisation": "e⁻ + PtMe2(PMe3) → PtMe(PMe3)⁺ + CH3 + 2 e⁻", "eV": {"ωB97M-V": 8.41, "PBE0-D3(BJ)": 8.31, "r²SCAN-D4": 8.21, "B2GP-PLYP-D3(BJ)": 8.32}, "agreement": "They agree on its sign, and span 0.20 eV (2% of ωB97M-V's).", "of_which_eV": {"zero-point": -0.15, "spin–orbit": 0.03}, "dissociation_energy_of_PtMe2(PMe3)⁺_into_these_in_ωB97M-V_eV": 1.29}, {"dissociative ionisation": "e⁻ + PtMe2(PMe3) → PtMe(PMe3) + CH3⁺ + 2 e⁻", "eV": {"ωB97M-V": 12.05, "PBE0-D3(BJ)": 12.41, "r²SCAN-D4": 12.63, "B2GP-PLYP-D3(BJ)": 12.35}, "agreement": "They agree on its sign, and span 0.58 eV (5% of ωB97M-V's).", "of_which_eV": {"zero-point": -0.17, "spin–orbit": -0.27}, "dissociation_energy_of_PtMe2(PMe3)⁺_into_these_in_ωB97M-V_eV": 4.93}, {"dissociative attachment": "e⁻ + PtMe2(PMe3) → PtMe(PMe3)⁻ + CH3", "eV": {"ωB97M-V": 0.81, "PBE0-D3(BJ)": 0.8, "r²SCAN-D4": 0.64, "B2GP-PLYP-D3(BJ)": 0.6}, "agreement": "They agree on its sign, and span 0.21 eV (26% of ωB97M-V's).", "of_which_eV": {"zero-point": -0.26, "spin–orbit": 0.07}, "dissociation_energy_of_PtMe2(PMe3)⁻_into_these_in_ωB97M-V_eV": 1.18}, {"dissociative attachment": "e⁻ + PtMe2(PMe3) → PtMe(PMe3) + CH3⁻", "eV": {"ωB97M-V": 2.26, "PBE0-D3(BJ)": 2.49, "r²SCAN-D4": 2.61, "B2GP-PLYP-D3(BJ)": 2.62}, "agreement": "They agree on its sign, and span 0.36 eV (16% of ωB97M-V's).", "of_which_eV": {"zero-point": -0.24, "spin–orbit": -0.27}, "dissociation_energy_of_PtMe2(PMe3)⁻_into_these_in_ωB97M-V_eV": 2.63}, {"ion pair": "e⁻ + PtMe2(PMe3) → PtMe(PMe3)⁺ + CH3⁻ + e⁻", "eV": {"ωB97M-V": 8.35, "PBE0-D3(BJ)": 8.38, "r²SCAN-D4": 8.34, "B2GP-PLYP-D3(BJ)": 8.37}, "agreement": "They agree on its sign, and span 0.04 eV (0% of ωB97M-V's).", "of_which_eV": {"zero-point": -0.18, "spin–orbit": 0.03}}]}, {"parts": [{"species": "PtMe2", "name": "dimethylplatinum", "spins": {"PtMe2": "singlet", "PtMe2⁺": "doublet", "PtMe2⁻": "doublet"}, "in_ωB97M-V_eV": {"adiabatic ionisation energy": 8.29, "adiabatic electron affinity": 0.95}}, {"species": "PMe3", "name": "trimethylphosphine", "spins": {"PMe3": "singlet", "PMe3⁺": "doublet"}, "in_ωB97M-V_eV": {"adiabatic ionisation energy": 7.79}, "notes": ["No form of PMe3⁻ was found that holds its electron and lies less than 1 eV above PMe3, in ωB97X-D3(BJ) and without zero-point energy."]}], "thresholds": [{"bond dissociation energy at 0 K": "PtMe2(PMe3) → PtMe2 + PMe3", "eV": {"ωB97M-V": 1.75, "PBE0-D3(BJ)": 1.83, "r²SCAN-D4": 1.81, "B2GP-PLYP-D3(BJ)": 1.88}, "agreement": "They agree on its sign, and span 0.13 eV (7% of ωB97M-V's).", "of_which_eV": {"zero-point": -0.06, "spin–orbit": 0.0}}, {"dissociative ionisation": "e⁻ + PtMe2(PMe3) → PtMe2⁺ + PMe3 + 2 e⁻", "eV": {"ωB97M-V": 10.04, "PBE0-D3(BJ)": 10.14, "r²SCAN-D4": 10.16, "B2GP-PLYP-D3(BJ)": 10.31}, "agreement": "They agree on its sign, and span 0.27 eV (3% of ωB97M-V's).", "of_which_eV": {"zero-point": -0.05, "spin–orbit": -0.21}, "dissociation_energy_of_PtMe2(PMe3)⁺_into_these_in_ωB97M-V_eV": 2.92}, {"dissociative ionisation": "e⁻ + PtMe2(PMe3) → PtMe2 + PMe3⁺ + 2 e⁻", "eV": {"ωB97M-V": 9.54, "PBE0-D3(BJ)": 9.41, "r²SCAN-D4": 9.32, "B2GP-PLYP-D3(BJ)": 9.56}, "agreement": "They agree on its sign, and span 0.24 eV (3% of ωB97M-V's).", "of_which_eV": {"zero-point": -0.07, "spin–orbit": 0.0}, "dissociation_energy_of_PtMe2(PMe3)⁺_into_these_in_ωB97M-V_eV": 2.42}, {"dissociative attachment": "e⁻ + PtMe2(PMe3) → PtMe2⁻ + PMe3", "eV": {"ωB97M-V": 0.79, "PBE0-D3(BJ)": 0.97, "r²SCAN-D4": 0.95, "B2GP-PLYP-D3(BJ)": 1.1}, "agreement": "They agree on its sign, and span 0.31 eV (39% of ωB97M-V's).", "of_which_eV": {"zero-point": -0.16, "spin–orbit": -0.05}, "dissociation_energy_of_PtMe2(PMe3)⁻_into_these_in_ωB97M-V_eV": 1.16}, {"ion pair": "e⁻ + PtMe2(PMe3) → PtMe2⁻ + PMe3⁺ + e⁻", "eV": {"ωB97M-V": 8.58, "PBE0-D3(BJ)": 8.55, "r²SCAN-D4": 8.46, "B2GP-PLYP-D3(BJ)": 8.78}, "agreement": "They agree on its sign, and span 0.32 eV (4% of ωB97M-V's).", "of_which_eV": {"zero-point": -0.18, "spin–orbit": -0.05}}]}], "notes": ["In ωB97M-V the lowest dissociative ionisation here is e⁻ + PtMe2(PMe3) → PtMe(PMe3)⁺ + CH3 + 2 e⁻, at 8.41 eV. It's the lowest in the other methods too.", "In ωB97M-V the lowest dissociative attachment here is e⁻ + PtMe2(PMe3) → PtMe2⁻ + PMe3, at 0.79 eV. Another is lower in PBE0-D3(BJ), r²SCAN-D4 and B2GP-PLYP-D3(BJ)."]}, "structures": [{"species": "PtMe2(PMe3)", "spin": "singlet", "in_ωB97X-D3(BJ)": {"parts": [{"part": "Pt", "count": 1, "Hirshfeld_charge_e": 0.15}, {"part": "Me", "count": 1, "distances_Å": {"Pt–C": 2.005}, "Hirshfeld_charge_e": -0.09}, {"part": "Me", "count": 1, "distances_Å": {"Pt–C": 2.057}, "Hirshfeld_charge_e": -0.26}, {"part": "PMe3", "count": 1, "distances_Å": {"Pt–P": 2.283}, "Hirshfeld_charge_e": 0.2}], "angles_degrees": {"C–Pt–C": [91], "C–Pt–P": [91, 178]}, "zero_point_energy_eV": 5.116, "atoms_Å": "Pt 0.000 0.000 0.000; C 1.454 0.586 -1.251; H 1.727 -0.226 -1.940; H 2.349 0.891 -0.685; H 1.082 1.443 -1.837; C -0.284 -1.724 -1.086; H -1.118 -2.296 -0.627; H 0.602 -2.383 -1.086; H -0.561 -1.534 -2.139; C -0.981 2.132 2.580; P 0.257 1.884 1.264; C 1.828 2.023 2.176; C 0.193 3.465 0.362; H -0.791 3.055 3.150; H -1.984 2.186 2.131; H -0.958 1.274 3.269; H 1.888 2.961 2.749; H 2.664 1.980 1.463; H 1.924 1.168 2.861; H 0.981 3.474 -0.404; H 0.331 4.325 1.035; H -0.778 3.550 -0.147"}}, {"species": "PtMe2(PMe3)⁺", "spin": "doublet", "⟨S²⟩_in_ωB97M-V": 0.76, "spins_relaxed": ["doublet", "quartet"], "starts_relaxed": {"by the learned potential": 25, "by DFT": 4}, "in_ωB97X-D3(BJ)": {"parts": [{"part": "Pt", "count": 1, "Hirshfeld_charge_e": 0.39, "Hirshfeld_spin": 0.5}, {"part": "Me", "count": 1, "distances_Å": {"Pt–C": 2.001}, "Hirshfeld_charge_e": 0.04, "Hirshfeld_spin": 0.02}, {"part": "Me", "count": 1, "distances_Å": {"Pt–C": 2.052}, "Hirshfeld_charge_e": 0.0, "Hirshfeld_spin": 0.27}, {"part": "PMe3", "count": 1, "distances_Å": {"Pt–P": 2.289}, "Hirshfeld_charge_e": 0.57, "Hirshfeld_spin": 0.21}], "angles_degrees": {"C–Pt–C": [95], "C–Pt–P": [95, 136]}, "zero_point_energy_eV": 5.122, "atoms_Å": "Pt 0.000 0.000 0.000; C 0.901 0.866 -1.562; H 1.253 0.052 -2.214; H 1.757 1.456 -1.199; H 0.183 1.502 -2.099; C -1.251 -1.168 -1.132; H -2.017 -1.572 -0.449; H -0.596 -1.977 -1.503; H -1.713 -0.623 -1.965; C -1.292 1.656 2.606; P -0.185 1.934 1.209; C 1.362 2.578 1.883; C -0.911 3.254 0.222; H -1.427 2.593 3.168; H -2.272 1.312 2.243; H -0.869 0.894 3.277; H 1.165 3.502 2.449; H 2.062 2.801 1.065; H 1.819 1.834 2.550; H -0.234 3.518 -0.603; H -1.077 4.142 0.850; H -1.870 2.918 -0.196"}}, {"species": "PtMe2(PMe3)⁻", "spin": "doublet", "⟨S²⟩_in_ωB97M-V": 0.75, "starts_relaxed": {"by the learned potential": 22, "by DFT": 3}, "in_ωB97X-D3(BJ)": {"parts": [{"part": "Pt", "count": 1, "Hirshfeld_charge_e": -0.1, "Hirshfeld_spin": 0.59}, {"part": "Me", "count": 1, "distances_Å": {"Pt–C": 2.143}, "Hirshfeld_charge_e": -0.34, "Hirshfeld_spin": 0.2}, {"part": "Me", "count": 1, "distances_Å": {"Pt–C": 2.113}, "Hirshfeld_charge_e": -0.42, "Hirshfeld_spin": 0.07}, {"part": "PMe3", "count": 1, "distances_Å": {"Pt–P": 2.192}, "Hirshfeld_charge_e": -0.14, "Hirshfeld_spin": 0.15}], "angles_degrees": {"C–Pt–C": [91], "C–Pt–P": [93, 176]}, "zero_point_energy_eV": 5.023, "atoms_Å": "Pt 0.000 0.000 0.000; C 1.547 0.624 -1.344; H 2.032 -0.263 -1.793; H 2.343 1.255 -0.899; H 1.083 1.205 -2.168; C -0.290 -1.768 -1.120; H -1.167 -2.376 -0.823; H 0.603 -2.421 -1.029; H -0.401 -1.534 -2.199; C -0.950 2.204 2.625; P 0.210 1.784 1.256; C 1.803 1.945 2.160; C 0.198 3.391 0.361; H -0.685 3.149 3.135; H -1.966 2.281 2.210; H -0.948 1.377 3.351; H 1.890 2.901 2.704; H 2.624 1.857 1.432; H 1.891 1.108 2.869; H 0.960 3.349 -0.432; H 0.395 4.252 1.023; H -0.783 3.516 -0.121"}}], "run_times": ["ωB97X-D3(BJ) relaxations of a neutral species, with its vibrations, and its single points in four functionals and with spin–orbit coupling, and its ions at that structure, its Hartree–Fock orbitals and its dipole in small fields, in PySCF, 2 runs (18 to 22 atoms): 1,112 to 2,839 s each on 8 vCPUs (AMD EPYC).", "search over the ions' shapes, conformers and spins, with the learned potential OrbMol-v2, 5 runs (4 to 22 atoms): 24 to 82 s each on 4 vCPUs (AMD EPYC, Intel Xeon).", "ωB97X-D3(BJ) relaxations of a cation, with its vibrations, and its single points in four functionals and with spin–orbit coupling, in PySCF, 2 runs (18 to 22 atoms): 718 to 1,024 s each on 8 vCPUs (AMD EPYC).", "ωB97X-D3(BJ) relaxations of an anion, with its vibrations, and its single points in four functionals and with spin–orbit coupling, in PySCF, 2 runs (18 to 22 atoms): 955 to 1,871 s each on 8 vCPUs (AMD EPYC, Intel Xeon).", "search over shapes, conformers and spins, with the learned potential OrbMol-v2 (18 atoms): 49 s on 4 vCPUs (AMD EPYC).", "ωB97X-D3(BJ) relaxations of a neutral species, with its vibrations, and its single points in four functionals and with spin–orbit coupling, and its ions at that structure, its Hartree–Fock orbitals and its dipole in small fields, in PySCF, 3 runs (4 to 13 atoms): 35 to 595 s each on 4 vCPUs (AMD EPYC).", "ωB97X-D3(BJ) relaxations of a cation, with its vibrations, and its single points in four functionals and with spin–orbit coupling, in PySCF, 3 runs (4 to 13 atoms): 17 to 575 s each on 4 vCPUs (AMD EPYC, Intel Xeon).", "ωB97X-D3(BJ) relaxations of an anion, with its vibrations, and its single points in four functionals and with spin–orbit coupling, in PySCF, 2 runs (4 to 9 atoms): 29 to 657 s each on 4 vCPUs (AMD EPYC).", "ωB97X-D3(BJ) relaxations of an anion, in PySCF (13 atoms): 48 s on 4 vCPUs (AMD EPYC)."]}